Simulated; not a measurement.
{"formula": "MoS2", "space_group": "P6_3/mmc", "property": "point defect", "of": {"defect": "Mo on S's site"}, "method": {"name": "r²SCAN+rVV10 supercell at one k-point, searched from several starting structures in PBEsol, corrected for its size, and set against HSE06's band edges", "program": "VASP 6.6.1, with our DFT code for the band edges and the permittivity, and pydefect 0.10.1 for the correction", "known_error": "This sort of defect wasn't checked systematically, but donors' levels deeper than 0.1 eV were 0.4 eV from measured ones on average, and anion vacancies' 0.6 eV; formation energies were 0.5 eV off for Schottky and Frenkel pairs, nearly all in halides, and a like calculation of neutral oxygen vacancies was 0.8 eV off."}, "notes": ["Charges from +2 to −2 were calculated, in a supercell of 54 atoms whose images lie 9.5 Å apart. There, at one mean-value k-point, away from Γ, VASP relaxed 16 defect structures with PBEsol, and then, with r²SCAN+rVV10, the best at each charge that the defect held. A relaxation stops, often at its first step in the second functional, once it is predicted to gain under 4 meV more in the first or 8 meV in the second, and that gain is counted. One that runs out of steps may have up to 50 meV left. The size correction (after Kumagai and Oba) uses a static permittivity of 5.8 to 14.8 by axis.", "An electron that might trap itself beside it wasn't sought. Only the nearest neighbours are listed, so longer bonds may be left out."], "caution": "Some of these results are doubtful; see the notes after them.", "values": {"stable_charges": null, "transition_levels": null, "formation_energy_with_fermi_level_at_valence_band_top_eV": null, "formation_energy_with_fermi_level_in_mid_gap_eV": null}, "structure": {"cell": {"a": 3.173, "c": 12.435}, "sites": [["Mo", "2c", "1/3", "2/3", 0.25], ["S", "4f", "1/3", "2/3", 0.6249]], "relaxed_in": "r²SCAN+rVV10", "starting_structure": "a measured one from the Crystallography Open Database"}, "ground_state": {"method": "r²SCAN+rVV10", "program": "our DFT code", "energy_above_hull_meV_per_atom": 0, "magnetic_order": "none"}, "notes_on_the_results": {"notes": ["The band edges are HSE06's, by our DFT code, 1.5 eV apart. Aligned by the mean electrostatic potential, HSE06's valence-band top lies 0.28 eV below r²SCAN+rVV10's, and its conduction-band bottom 0.18 eV above r²SCAN+rVV10's, whose gap is 1.02 eV with the supercell's settings. Unless it is said below, a deep level stays put while those edges move, so its depth changes by that edge's shift.", "The defect's levels aren't settled, since at a charge of +2 the whole cell rearranged. Started from the same rearrangement, the perfect supercell gains nothing that matters in PBEsol, so the rearrangement is the defect's own, and reaches too far for this cell.", "The study goes on without counting those runs of the defect, so none of the numbers below is settled. As the Fermi level rises through the gap, the defect's charge goes from +1 to 0. (+1/0) lies 0.83 eV above the valence-band top and 0.64 eV below the conduction-band bottom.", "At a charge of 0, it has 3 S at 2.43 to 2.50 Å and 1 Mo at 2.56 Å, where S had 3 Mo at 2.40 Å, and lies 1.1 Å off the site. At a charge of +1, with one unpaired electron and 67% of the atoms' spin on one Mo, it has 3 S at 2.51 to 2.57 Å and 1 Mo at 2.59 Å, where S had 3 Mo at 2.40 Å, and lies 1.0 Å off the site.", "Formation energy, not settled: 3.39 eV with the Fermi level in mid-gap (2.65 eV at the valence-band top and 3.49 eV at the conduction-band bottom), under the conditions of growth that favour the defect most, with chemical potentials, counted from the elements at 0 K, of 0.00 eV for Mo and −1.49 eV for S, in equilibrium with elemental Mo. Under the conditions that favour it least, it costs 4.46 eV more.", "At a charge of 0 the defect can capture a hole from the valence-band top, which frees 0.83 eV. Its luminescence isn't settled, since its levels aren't, so these numbers are only for information. The atoms then move, by 1.4 amu^½ Å in mass-weighted distance, and give 0.07 eV to phonons, so the emission peaks at 0.76 eV. They relax too little within the cell for the phonons' energy to be told from noise, but by a classical estimate the band is 0.15 eV wide at half its height at 300 K. As it came, that energy is 31 meV, for a Huang–Rhys factor of 2.4, which is only for information. The two states' parabolas cross 1.9 eV up, which is the classical barrier to capture without light. Any error in HSE06's gap passes into these energies.", "At a charge of +2 at least one starting structure didn't settle, or rearranged the whole cell, and is left out. Where Mo has a partly filled d or f shell, its levels are less sure, since r²SCAN misplaces such a shell.", "These further numbers aren't settled. Another state at a charge of +2 isn't counted, since the whole cell rearranged. If it is counted, then by r²SCAN+rVV10's own states, at +2, +1, 0, −1 and −2, (+2/+1) lies 0.17 eV above the valence-band top.", "The remaining notes are on the crystal's structure and ground state.", "At its size, the gap in r²SCAN+rVV10 is typically 20 to 40% too narrow, by our tests, and can be under half the real one."]}, "run_times": {"this_property": ["Our DFT code, r²SCAN single point, 2 runs (6 atoms): 4 s (98 k-points) and 9 s (432 k-points) on 4 vCPUs (Intel Xeon).", "Our DFT code, r²SCAN single point with band energies, 4 runs (6 atoms): from 7 s (98 k-points, bands at 8 k-points) to 11 s (98 k-points, bands at 79 k-points) on 4 vCPUs (Intel Xeon), summing to 34 s.", "Our DFT code, HSE06 single point with band energies (6 atoms, 243 k-points, bands at 4 k-points): 47 s on 16 vCPUs (Intel Xeon).", "Our DFT code, r²SCAN DFPT Γ-point phonons, permittivity and Born charges with their ground state (6 atoms, 243 k-points, 243-point k-mesh for the density and further k-points of its own for the field's response): 12 s on 16 vCPUs (Intel Xeon).", "pydefect, finite-size charge corrections, 21 runs: 2 to 3 s each on 4 vCPUs, summing to 47 s.", "Its runs, timed or not, include those on the perfect crystal, and any on an element, but not those behind its hull of competing phases."]}}